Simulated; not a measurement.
{"formula": "SrAg3In2", "space_group": "P6_3/mmc", "property": "Bader charges", "method": {"name": "r²SCAN, with Bader's analysis of the density", "program": "our DFT code", "known_error": "In our tests on over 100 crystals, our DFT code's and VASP's mean charges of an element differed by 0.01 e in the median, and by about 0.3 e at most, in perchlorates, where our DFT code's match a calculation with all the electrons."}, "notes": ["Sites are numbered by element in the order of the structure's list, and are given only where an element's atoms differ by 0.05 e or more.", "A Bader charge is not an oxidation state: in a salt it's usually smaller, and in an alloy it also counts how the atoms share the space.", "Our own script averages the atoms' charges, and gives any maximum of the density on a bond between two like atoms of a non-metal or metalloid to those atoms.", "Electrons between the atoms, as in an electride, count as an atom's unless the density has a maximum there."], "caution": "The crystal's structure or ground state is in some doubt; see the notes after the results.", "structure": {"cell": {"a": 4.767, "c": 14.66}, "sites": [["Sr", "2b", 0, 0, 0.25], ["Ag", "2a", 0, 0, 0], ["Ag", "4f", "1/3", "2/3", 0.0943], ["In", "4f", "1/3", "2/3", 0.6013]], "relaxed_in": "r²SCAN", "starting_structure": "a calculated one from the Alexandria database"}, "values": {"mean_charges_e": {"Sr": 1.41, "Ag": -0.46, "In": -0.02}, "charges_of_unlike_sites_e": {"Ag1": -0.2, "Ag2": -0.59}, "mean_basin_volumes_Å3": {"Sr": 21.0, "Ag": 23.8, "In": 25.9}}, "ground_state": {"method": "r²SCAN", "program": "our DFT code", "energy_above_hull_meV_per_atom": 64, "magnetic_order": "none"}, "notes_on_the_results": {"notes": ["The remaining notes are on the crystal's structure and ground state.", "The crystal's relaxation moved far from the starting structure."]}, "run_times": {"this_property": ["Our DFT code, r²SCAN single point with Bader charges (12 atoms, 484 k-points): 23 s on 4 vCPUs (AMD EPYC)."]}}